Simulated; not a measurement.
{"formula": "Zr5Co4Pt", "space_group": "P4/mmm", "property": "plasma frequency and Fermi velocity", "method": {"name": "r²SCAN", "program": "The DFT code and BoltzTraP2 26.3.1", "known_error": "In our tests on 28 metals, its plasma frequencies missed the measured ones by 13% in the median and were mostly too high, most of all in the magnets Fe and FeSn, at 1.7 and 2.6 times the measured."}, "notes": ["BoltzTraP2 interpolated the bands from 7585 irreducible k-points. The sums over the Fermi surface are at 300 K, without spin–orbit coupling. The plasma frequency is Drude's, unscreened. All electrons are taken to have one mean free path λ, which isn't calculated. Correlations that make electrons heavier are left out.", "These are the figures of the magnetic order that is given, and can change much with that order.", "The remaining notes are on the crystal's structure and ground state.", "r²SCAN puts the magnetic metals Cr, Fe and Co too low in energy beside many of their compounds, so one that has been made can seem unstable, most of all where that element is among its competing phases.", "r²SCAN can give a metal moments that are too large, or that the real one lacks, and can choose the wrong order."], "caution": "The crystal's structure or ground state is in some doubt; see the notes after the results.", "structure": {"cell": {"a": 3.239, "c": 16.203}, "sites": [["Zr", "1a", 0, 0, 0], ["Zr", "2g", 0, 0, 0.1963], ["Zr", "2g", 0, 0, 0.3931], ["Co", "2h", 0.5, 0.5, 0.0981], ["Co", "2h", 0.5, 0.5, 0.295], ["Pt", "1d", 0.5, 0.5, 0.5]], "relaxed_in": "r²SCAN", "starting_structure": "a guess, made by putting other elements into a known structure and scaling its cell"}, "values": {"plasma_frequency_eV": 3.62, "rms_fermi_velocity_1e5_m_per_s": 3.31, "resistivity_times_mean_free_path_1e-16_ohm_m2": 13.9, "lowest_plasma_frequency_eV": 2.04, "highest_plasma_frequency_eV": 4.19, "resistivity_times_mean_free_path_along_best_axis_1e-16_ohm_m2": 10.4, "resistivity_times_mean_free_path_along_worst_axis_1e-16_ohm_m2": 42.9}, "ground_state": {"method": "r²SCAN", "program": "dft", "energy_above_hull_meV_per_atom": 45, "magnetic_order": "antiferromagnetic", "kind_of_order_is_decided_in_this_method": false}, "notes_on_the_results": {"notes": ["The plasma frequency is 4.19 eV in the ab plane and 2.04 along c, with a root mean square of 3.62. On their own k-mesh, these sums have 0.78 states per eV and atom at the Fermi level.", "The resistivity times λ is 10.4 × 10⁻¹⁶ Ω m² in the ab plane and 42.9 along c, with a harmonic mean of 13.9.", "The remaining notes are on the crystal's structure and ground state.", "The magnetic order is undecided, since the lowest states are too close to rank with confidence."]}, "run_times": {"this_property": ["r²SCAN single point with band energies, 56 runs (20 atoms, 242 k-points, spin-polarised): from 46 s (bands at 184 k-points) to 5.4 min (bands at 303 k-points) on 16 vCPUs, summing to 2.3 h.", "BoltzTraP2, band interpolation and Boltzmann transport, 6 runs (20 atoms, 24 bands): from 6 s (36 irreducible k-points) to 93 s (3,024 irreducible k-points) on 4 vCPUs (AMD EPYC), summing to 2.2 min.", "BoltzTraP2, band interpolation and Boltzmann transport (20 atoms, 24 bands, 7,585 irreducible k-points): 4.9 min on 32 vCPUs (AMD EPYC).", "Together these used 40 vCPU-hours."]}}